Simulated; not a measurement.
{"series": "Selective deposition: a layer of each inhibitor on GaN(0001), with OH on three in four of the top Ga atoms and H₂O on the rest", "what_changes": "the inhibitor", "about": "These values are gathered from the members' own records, and the series may have further members that aren't given here. A pair of members is compared in the methods that have both. The methods disagree on it if two put it in opposite orders, each by more than any stated margin, and it's otherwise too close to tell if one is within that margin. Signs are counted likewise. A percentage is null where the mean size is within the margin. Agreement between methods doesn't show that they're right.", "quantities": [{"quantity": "the energy of adding the first molecule, in eV", "methods_and_checks": ["Plane-wave PAW DFT on slabs in the DFT code, with no zero-point terms. Learned potentials proposed the packings, r²SCAN+rVV10 relaxed them, and any other method is a single point on those. Each energy is that of its own equation, and the full layer is by our own criterion. A lower packing may exist. This method's transition states missed our check against measurements: r²SCAN+rVV10 put 18 of 19, mostly of small molecules on silicon and metals, lower against the gas than experiments do, and was off by 0.38 eV on average (76% of their mean size, or 3.7 decades in a rate at 250 °C), and rev-vdW-DF2 by 0.30 eV (59%). A second check judged r²SCAN+rVV10's mean errors by pass marks that we fixed beforehand. Its measurements are mostly of small molecules, and its desorptions mostly of weakly bound ones, near 200 K. The 55 free-energy barriers to desorption from metals were 22% off, mostly too high, which passes, but is no better than guessing one value for all (rev-vdW-DF2 was 30% off, mostly too low, and misses). Without Au and Ag r²SCAN+rVV10's error is 32%, which would miss. The 31 on bare oxides and graphite were 18% off, which passes (rev-vdW-DF2 was 29% off, and misses). The 20 prefactors of desorption were 1.5 decades off, mostly too high, which only just passes, but is no better than guessing one value for all. The 16 free-energy barriers to a first reaction on metals were 26% off, mostly too low, which misses (rev-vdW-DF2 was 26% off, mostly too low, and misses). The 14 free-energy barriers to a layer's decomposition on metals were 51% off, mostly too high, which misses, and is no better than guessing one value for all (rev-vdW-DF2 was 50% off, and misses). The worst was four times too high, in a perfect layer that left its fragments no free site, and 3 more layers gave no value. The 10 chances that a precursor reacts at a collision were 4.2 decades off, too high in 8, which misses, and is no better than guessing one value for all (rev-vdW-DF2 was 4.0 decades off, too high in 8, and misses). About half of those references are our estimates from the dose that saturates a face, whereas the calculation is for its best site. The 12 chances that H₂ or CH₄ reacts at a collision with a metal were 1.6 decades off, too high in 12, which passes (rev-vdW-DF2 was 1.0 decades off, too high in 10, and passes). The 43 full layers' densities were 27% off, which misses. On metals the outcome was right for 42 of 43 molecules that react on heating, and 18 of 27 that leave whole, which misses. Another 5 of its slowest cases hadn't ended. No rate was checked for a precursor of Mo, Ru or Hf, on a native oxide, or for any precursor on a layer. These are calculated steps on ideal slabs, and no forecast of whether or where a film grows, even where the methods agree. A rule that we built on such steps called 22 of 50 published cases of selective deposition rightly (44%), where always saying “no selectivity” gets 25."], "members": [{"member": "BuSH [butanethiol]", "note": "BuSH + OH* → C₄H₉S* + H₂O, up to 2.9 per nm². Its own record lists a doubt.", "r²SCAN+rVV10": -0.27, "rev-vdW-DF2": -0.26, "optB88-vdW": -0.33, "HSE06-D3(BJ)": -0.47, "ωB97M-V": -0.27}, {"member": "aniline", "note": "aniline + OH* → C₆H₆N* + H₂O, up to 2.9 per nm². Its own record lists a doubt.", "r²SCAN+rVV10": 0.07, "rev-vdW-DF2": 0.11, "optB88-vdW": -0.02, "HSE06-D3(BJ)": -0.06, "ωB97M-V": -0.04}], "agreement": {"margin": 0.03, "all methods": {"on_each_member's_sign": {"agree": 1, "disagree": 1}, "on_each_pair's_order": {"agree": 1, "disagree": 0}}, "rev-vdW-DF2 against r²SCAN+rVV10": {"on_each_member's_sign": {"agree": 2, "disagree": 0}, "on_each_pair's_order": {"agree": 1, "disagree": 0}, "mean_difference": 0.025, "mean_absolute_difference_as_percent_of_the_mean_size": 14.7, "mean_absolute_difference_in_changes_between_members_as_percent_of_their_mean_size": 8.8}, "optB88-vdW against r²SCAN+rVV10": {"on_each_member's_sign": {"agree": 1, "disagree": 0, "too_close_to_tell": 1}, "on_each_pair's_order": {"agree": 1, "disagree": 0}, "mean_difference": -0.075, "mean_absolute_difference_as_percent_of_the_mean_size": 44.1, "mean_absolute_difference_in_changes_between_members_as_percent_of_their_mean_size": 8.8}, "HSE06-D3(BJ) against r²SCAN+rVV10": {"on_each_member's_sign": {"agree": 1, "disagree": 1}, "on_each_pair's_order": {"agree": 1, "disagree": 0}, "mean_difference": -0.165, "mean_absolute_difference_as_percent_of_the_mean_size": 97.1, "mean_absolute_difference_in_changes_between_members_as_percent_of_their_mean_size": 20.6}, "ωB97M-V against r²SCAN+rVV10": {"on_each_member's_sign": {"agree": 1, "disagree": 1}, "on_each_pair's_order": {"agree": 1, "disagree": 0}, "mean_difference": -0.055, "mean_absolute_difference_as_percent_of_the_mean_size": 32.4, "mean_absolute_difference_in_changes_between_members_as_percent_of_their_mean_size": 32.4}}}, {"quantity": "the mean energy of adding a molecule, up to the full layer, in eV", "methods_and_checks": ["Plane-wave PAW DFT on slabs in the DFT code, with no zero-point terms. Learned potentials proposed the packings, r²SCAN+rVV10 relaxed them, and any other method is a single point on those. Each energy is that of its own equation, and the full layer is by our own criterion. A lower packing may exist. This method's transition states missed our check against measurements: r²SCAN+rVV10 put 18 of 19, mostly of small molecules on silicon and metals, lower against the gas than experiments do, and was off by 0.38 eV on average (76% of their mean size, or 3.7 decades in a rate at 250 °C), and rev-vdW-DF2 by 0.30 eV (59%). A second check judged r²SCAN+rVV10's mean errors by pass marks that we fixed beforehand. Its measurements are mostly of small molecules, and its desorptions mostly of weakly bound ones, near 200 K. The 55 free-energy barriers to desorption from metals were 22% off, mostly too high, which passes, but is no better than guessing one value for all (rev-vdW-DF2 was 30% off, mostly too low, and misses). Without Au and Ag r²SCAN+rVV10's error is 32%, which would miss. The 31 on bare oxides and graphite were 18% off, which passes (rev-vdW-DF2 was 29% off, and misses). The 20 prefactors of desorption were 1.5 decades off, mostly too high, which only just passes, but is no better than guessing one value for all. The 16 free-energy barriers to a first reaction on metals were 26% off, mostly too low, which misses (rev-vdW-DF2 was 26% off, mostly too low, and misses). The 14 free-energy barriers to a layer's decomposition on metals were 51% off, mostly too high, which misses, and is no better than guessing one value for all (rev-vdW-DF2 was 50% off, and misses). The worst was four times too high, in a perfect layer that left its fragments no free site, and 3 more layers gave no value. The 10 chances that a precursor reacts at a collision were 4.2 decades off, too high in 8, which misses, and is no better than guessing one value for all (rev-vdW-DF2 was 4.0 decades off, too high in 8, and misses). About half of those references are our estimates from the dose that saturates a face, whereas the calculation is for its best site. The 12 chances that H₂ or CH₄ reacts at a collision with a metal were 1.6 decades off, too high in 12, which passes (rev-vdW-DF2 was 1.0 decades off, too high in 10, and passes). The 43 full layers' densities were 27% off, which misses. On metals the outcome was right for 42 of 43 molecules that react on heating, and 18 of 27 that leave whole, which misses. Another 5 of its slowest cases hadn't ended. No rate was checked for a precursor of Mo, Ru or Hf, on a native oxide, or for any precursor on a layer. These are calculated steps on ideal slabs, and no forecast of whether or where a film grows, even where the methods agree. A rule that we built on such steps called 22 of 50 published cases of selective deposition rightly (44%), where always saying “no selectivity” gets 25."], "members": [{"member": "BuSH [butanethiol]", "note": "BuSH + OH* → C₄H₉S* + H₂O, up to 2.9 per nm². Its own record lists a doubt.", "r²SCAN+rVV10": -0.07, "rev-vdW-DF2": -0.07, "optB88-vdW": -0.15, "HSE06-D3(BJ)": -0.28, "ωB97M-V": -0.1}, {"member": "aniline", "note": "aniline + OH* → C₆H₆N* + H₂O, up to 2.9 per nm². Its own record lists a doubt.", "r²SCAN+rVV10": 0.09, "rev-vdW-DF2": 0.12, "optB88-vdW": -0.04, "HSE06-D3(BJ)": -0.04, "ωB97M-V": -0.05}], "agreement": {"margin": 0.03, "all methods": {"on_each_member's_sign": {"agree": 1, "disagree": 1}, "on_each_pair's_order": {"agree": 1, "disagree": 0}}, "rev-vdW-DF2 against r²SCAN+rVV10": {"on_each_member's_sign": {"agree": 2, "disagree": 0}, "on_each_pair's_order": {"agree": 1, "disagree": 0}, "mean_difference": 0.015, "mean_absolute_difference_as_percent_of_the_mean_size": 18.8, "mean_absolute_difference_in_changes_between_members_as_percent_of_their_mean_size": 18.8}, "optB88-vdW against r²SCAN+rVV10": {"on_each_member's_sign": {"agree": 1, "disagree": 1}, "on_each_pair's_order": {"agree": 1, "disagree": 0}, "mean_difference": -0.105, "mean_absolute_difference_as_percent_of_the_mean_size": 131.2, "mean_absolute_difference_in_changes_between_members_as_percent_of_their_mean_size": 31.3}, "HSE06-D3(BJ) against r²SCAN+rVV10": {"on_each_member's_sign": {"agree": 1, "disagree": 1}, "on_each_pair's_order": {"agree": 1, "disagree": 0}, "mean_difference": -0.17, "mean_absolute_difference_as_percent_of_the_mean_size": 212.5, "mean_absolute_difference_in_changes_between_members_as_percent_of_their_mean_size": 50.0}, "ωB97M-V against r²SCAN+rVV10": {"on_each_member's_sign": {"agree": 1, "disagree": 1}, "on_each_pair's_order": {"agree": 1, "disagree": 0}, "mean_difference": -0.085, "mean_absolute_difference_as_percent_of_the_mean_size": 106.2, "mean_absolute_difference_in_changes_between_members_as_percent_of_their_mean_size": 68.8}}}]}